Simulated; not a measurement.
{"property": "energy of a planar fault", "host": "Ir", "host_structure": "fcc", "fault": "coherent twin boundary on (1 1 1)", "condition": "+3% of normal strain", "series": ["The coherent twin boundary on (1 1 1) in fcc Ir, by normal strain"], "definition": "The energy is the excess over the perfect crystal, for each unit of the fault's area. The strain lies along the normal, with the plane's lattice held. Every functional's energy is at r²SCAN's constant normal stress, and counts the work done against that, which is most of the strain's effect, so their agreement on it says little.", "method": "r²SCAN, with plane waves and PAW, in a periodic cell of 16 atoms with no vacuum, and two boundaries in its 37 Å. The stacking defines the structure, so none was searched for. The atoms and the cell relaxed along the normal, keeping the threefold symmetry. The plane waves faded out smoothly about a cutoff of 570 eV, with Gaussian smearing of 0.2 eV, and energies are taken to zero width. It was relaxed on 22×22×2 k-points, and its energy is on 41×41×3. The DFT code's search for lower electronic states ran on each final structure, and included magnetic ones. PBEsol, RPBE and LDA repeated it as single points on r²SCAN's structures, at 330, 330 and 330 eV. The structures were scaled by 0.996 for PBEsol, 1.011 for RPBE and 0.991 for LDA, which brings the pure host to that functional's own volume. There is no spin–orbit coupling, and no vibration or temperature. Neighbours are listed out to 3.32 Å, or to 1.22 times the nearest one's distance if that is more.", "known_errors": "Against measured intrinsic faults in eight fcc metals, three of them from compilations, the median error was 7% (11 mJ/m²) in r²SCAN, 9% in PBEsol and 21% in RPBE. Other stackings weren't checked, nor any hcp metal but Co. Cells half as long again moved 14 faults' energies by 1.2 mJ/m² (0.5%) on average, and at most by 9 (2.5%). A metal's expansion is an estimate, corrected by the finer mesh's stress and a guessed stiffness, and can differ by 0.05 Å from its relaxed structure's. The effect of strain or of carriers hasn't been checked against measurements.", "fault_energy_mJ_per_m2": {"r2SCAN": 186, "PBEsol": 165, "RPBE": 149, "LDA": 171}, "agreement": "The methods agree on the sign. They span 37, or 22% of their mean size.", "at_the_fault_r2SCAN": {"energy_for_each_cell_of_the_plane_meV": 74.3, "area_of_that_cell_ang2": 6.4, "on_the_coarser_mesh_mJ_per_m2": 181, "expansion_along_the_normal_ang": 0.02, "layers_by_cubic_or_hexagonal_stacking": "cccchccccccchccc", "nearest_inequivalent_atoms": [{"element": "Ir", "height_ang": -4.58, "stacking": "cubic", "neighbours_ang": "6 Ir at 2.719, 3 Ir at 2.762, 3 Ir at 2.777", "bader_charge_e": 0.0}, {"element": "Ir", "height_ang": -2.3, "stacking": "cubic", "neighbours_ang": "6 Ir at 2.719, 3 Ir at 2.762, 3 Ir at 2.788", "bader_charge_e": 0.01}, {"element": "Ir", "height_ang": 0.0, "stacking": "hexagonal", "neighbours_ang": "6 Ir at 2.719, 6 Ir at 2.788", "bader_charge_e": -0.02}]}, "perfect_crystal_r2SCAN": {"space_group": "Fm-3m (225)", "unstrained_cell_to_which_the_indices_refer": {"a_ang": 3.845, "b_ang": 3.845, "c_ang": 3.845, "alpha": 90.0, "beta": 90.0, "gamma": 90.0}, "bulk_modulus_at_fixed_shape_and_sites_GPa": 377, "stress_xx_yy_zz_GPa_tension_positive": [5.0, 5.0, 19.5], "atoms": [{"element": "Ir", "neighbours_ang": "6 Ir at 2.719, 6 Ir at 2.774", "bader_charge_e": 0.0}]}, "structure_r2SCAN": {"space_group": "P6_3/mmc (194)", "cell_ang": [[2.719, 0.0, 0.0], [1.359, 2.355, 0.0], [0.0, 0.0, 36.615]], "atoms_ang": ["Ir 0.000 0.000 -0.014", "Ir 2.719 1.570 2.273", "Ir 1.359 0.785 4.563", "Ir 0.000 0.000 6.835", "Ir 2.719 1.570 9.140", "Ir 0.000 0.000 11.445", "Ir 1.359 0.785 13.717", "Ir 2.719 1.570 16.007", "Ir 0.000 0.000 18.294", "Ir 1.359 0.785 20.581", "Ir 2.719 1.570 22.871", "Ir 0.000 0.000 25.143", "Ir 1.359 0.785 27.448", "Ir 0.000 0.000 29.752", "Ir 2.719 1.570 32.024", "Ir 1.359 0.785 34.314"]}, "run_times": ["r²SCAN relaxation of the perfect crystal, in the DFT code (1 atoms): 14 s on 8 vCPUs (AMD EPYC).", "r²SCAN relaxation of a fault, with single points of it and of the perfect crystal, in the DFT code (16 atoms): 482 s on 16 vCPUs (AMD EPYC).", "PBEsol search for the perfect crystal's volume, in the DFT code (1 atoms): 5 s on 8 vCPUs (AMD EPYC).", "PBEsol single points on r²SCAN's structures, in the DFT code (16 atoms): 120 s on 16 vCPUs (AMD EPYC).", "RPBE search for the perfect crystal's volume, in the DFT code (1 atoms): 4 s on 8 vCPUs (AMD EPYC).", "RPBE single points on r²SCAN's structures, in the DFT code (16 atoms): 188 s on 16 vCPUs (AMD EPYC).", "LDA search for the perfect crystal's volume, in the DFT code (1 atoms): 4 s on 8 vCPUs (AMD EPYC).", "LDA single points on r²SCAN's structures, in the DFT code (16 atoms): 67 s on 32 vCPUs (AMD EPYC)."]}